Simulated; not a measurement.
{"formula": "Li8AmO6", "space_group": "R-3", "property": "relaxed structure and formation energy", "method": {"name": "r²SCAN", "program": "dft", "known_error": "On compounds of Pa to Cm in our tests, with or without rVV10, it missed over 50 measured formation enthalpies by 0.07 to 0.08 eV per atom and 147 volumes by 2.2% on average."}, "notes": ["DFT took every step of the relaxation. No distortion of lower symmetry was looked for, except any that an order of spins or orbitals brings, so the crystal may be unstable against one.", "The values with spin–orbit coupling rest on a further run, with no atom moved and the spins started along c. All the others leave it out. With Pa to Cm we haven't tested the coupling's effect on the formation energy against measurement, and it can differ much between functionals and between programs.", "The hull is built from a list of measured and predicted phases of these elements, in the same method. Most of those were relaxed by a learned potential and then loosely by DFT, which in a few left the potential's cell as it was.", "In our tests the cohesive energies of Th to Cm missed by up to 1 eV per atom.", "The density takes Am's mass number as 243.", "A label such as Li1 counts that element's sites, in the structure's order.", "The formation energy is relative to bcc Li, distorted double hcp Am (antiferromagnetic in r²SCAN, unlike the real metal) and O₂ molecules.", "Our list of phases has no other structure of this formula, so none was compared.", "Nearly all the compounds of Am from which the hull is built are copies of like elements' compounds, so a missing competing phase is likelier than usual.", "A partly filled 5f shell has several states in r²SCAN, and a calculation can end in one that is up to 0.1 eV per atom above the lowest, with another gap and another ranking of the magnetic orders. In our tests against measurement, r²SCAN bound trivalent americium too weakly, by about 0.8 eV for each Am atom, and tetravalent by 0.4. So it can make americium divalent where it really isn't.", "The moments on americium are the spins alone, without the orbital moment, which opposes the spin and is usually as large or larger. The real moments on americium, and their order, may be quite different, or they may vanish.", "Americium has no stable isotope, so this crystal is radioactive.", "With spin–orbit coupling a gap in r²SCAN is usually too narrow, so it needn't be nearer the real one than the gap without.", "r²SCAN can choose the wrong magnetic order, or give one to a crystal that really has none."], "caution": "Some of these results are doubtful; see the notes after them.", "values": {"formation_energy_eV_per_atom": -2.194, "energy_above_hull_meV_per_atom": 10, "cohesive_energy_eV_per_atom": 4.32, "band_gap_eV": 0.86, "gap_is_direct": false, "least_direct_gap_eV": 0.93, "density_g_per_cm3": 4.58, "volume_Å3_per_atom": 9.54, "magnetic_order": "ferromagnetic", "kind_of_order_is_decided_in_this_method": false, "net_moment_μB_per_formula_unit": 5.0, "formation_energy_with_spin_orbit_eV_per_atom": -2.216, "band_gap_with_spin_orbit_eV": 0.6, "dimensions_of_bonding": 3, "is_polar": false, "nearest_neighbours_Å": {"Li–O": 1.88, "Am–O": 2.24}, "neighbours": {"Li1": "6 O (3 at 2.08 and 3 at 2.67 Å) and 3 Li at 2.46 Å [LiO₆ octahedron, uneven bonds, angles 79 to 99°]", "Li2": "4 O (1 at 1.88, 1 at 1.98 and 2 at 2.00 Å) [LiO₄ tetrahedron, angles 99 to 124°]", "Am": "6 O at 2.24 Å [AmO₆ octahedron, angles 85 to 95°]", "O": "6 Li (5 at 1.88 to 2.08 and 1 at 2.67 Å) and 1 Am at 2.24 Å"}, "shortest_distances_of_other_pairs_Å": {"Li–Li": 2.33, "Li–Am": 2.85}, "lowest_mixture_of_other_formulas": [{"formula": "Li2O", "space_group": "Fm-3m", "share_of_atoms": 0.8, "formation_energy_eV_per_atom": -1.982, "structure_is_from": "the Materials Project"}, {"formula": "AmO2", "space_group": "Fm-3m", "share_of_atoms": 0.2, "formation_energy_eV_per_atom": -3.092}], "energy_above_that_mixture_meV_per_atom": 10}, "structure": {"cell": {"a": 5.529, "c": 16.209}, "sites": [["Li", "6c", 0, 0, 0.3584], ["Li", "18f", 0.0195, 0.3097, 0.2095], ["Am", "3a", 0, 0, 0], ["O", "18f", 0.0096, 0.3611, 0.7531]], "relaxed_in": "r²SCAN", "before_relaxation": {"source": "a guess, made by putting other elements into another crystal's structure, with its cell estimated from like compounds, by learned potentials and a fit to DFT's volumes", "space_group": "R-3", "cell": {"a": 5.561, "c": 16.037}, "sites": [["Li", "6c", 0, 0, 0.357], ["Li", "18f", 0.0188, 0.3108, 0.2095], ["Am", "3a", 0, 0, 0], ["O", "18f", 0.0057, 0.356, 0.7527]]}}, "notes_on_the_results": {"notes": ["Through its 6 O, Li1 shares edges with 9 Li and 3 Am, and corners with 12 Li (Li–O–Li 120 to 163°). Through its 4 O, Li2 shares edges with 5 Li and 1 Am, and corners with 10 Li (Li–O–Li 96 to 163°) and 2 Am. Through its 6 O, Am shares edges with 12 Li, and corners with 12 Li.", "The relaxed crystal is itself among the listed phases, one built by analogy with a form of Li₈CeO₆.", "The magnetic order is undecided, since the lowest states are too close to rank with confidence.", "The gap depends on the order: in r²SCAN and on the same k-points, another state, with opposed spins and no net moment, has a gap that is 0.07 eV wider.", "The band gap is indirect, from Γ to the zone-boundary point k = (0.5, 0, 0.5). Both edges of the gap belong to the majority spin. The least direct gap within one spin lies at a point near k = (0.3, −0.03, 0.08). r²SCAN puts the filled 5f levels of americium too high and the empty ones too low, so the real gap may be much wider than r²SCAN's, as it was by 1.5 to 2 eV in our tests of three dioxides. Here k is in the reciprocal axes of the conventional cell."]}, "run_times": {"relaxation_and_ground_state": ["r²SCAN single point, 4 runs (15 atoms, spin-polarised): from 28 s (98 k-points, light settings) to 39 s (128 k-points, light settings) on 4 vCPUs (Intel Xeon), summing to 2.3 min.", "r²SCAN single point, 6 runs (spin-polarised): from 7 s (30 atoms, 49 k-points, light settings) to 1.7 min (30 atoms, 200 k-points) on 16 vCPUs, summing to 3.1 min.", "r²SCAN relaxation (15 atoms, 162 k-points, spin-polarised, 6 steps): 34 s on 16 vCPUs (Intel Xeon).", "r²SCAN single point with band energies, 2 runs (15 atoms, 400 k-points, spin-polarised): 11 s (bands at 25 k-points) and 24 s (bands at 138 k-points) on 16 vCPUs.", "r²SCAN single point with band energies (15 atoms, 98 k-points, bands at 17 k-points, spin-polarised): 47 s on 4 vCPUs (Intel Xeon).", "r²SCAN+SOC single point with band energies, 2 runs (15 atoms, 98 k-points): 40 s (bands at 17 k-points) and 1.8 min (with a search for the band edges over many further k-points) on 16 vCPUs (Intel Xeon).", "Together these used 2.0 vCPU-hours."]}}